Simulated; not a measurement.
{"formula": "Y3ReB7", "space_group": "Cmcm", "property": "electric field gradients and quadrupole couplings", "method": {"name": "r²SCAN", "program": "dft", "known_error": "In our tests on 74 crystals, 83 quadrupole couplings of various elements lay typically 10% from the measured ones, and within 25% four times in five, though small ones can be far off."}, "notes": ["The gradients are for atoms at rest. Vzz is the tensor's principal value of largest size. A coupling is the size of eQVzz/h, for the isotope's tabulated quadrupole moment Q (Stone, IAEA, INDC(NDS)-0833, 2021). A site's number counts its element's sites in the structure's order. The gradients are calculated with harder PAW data than usual, which can change the gradients at elements other than Re by about a tenth.", "Spin–orbit coupling is left out, which can move the gradients at and beside Re. In our tests it moved some heavy elements' by next to nothing, and Bi's in Bi₂Se₃ by over half."], "caution": "Some of these results are doubtful; see the notes after them.", "structure": {"cell": {"a": 3.542, "b": 15.811, "c": 9.354}, "sites": [["Y", "4c", 0, 0.2413, 0.25], ["Y", "8f", 0, 0.1047, 0.5599], ["Re", "4c", 0, 0.0532, 0.25], ["B", "4c", 0, 0.4578, 0.25], ["B", "8f", 0, 0.2729, 0.5344], ["B", "8f", 0, 0.3686, 0.651], ["B", "8f", 0, 0.4792, 0.5962]], "relaxed_in": "r²SCAN", "starting_structure": "a measured one from the Crystallography Open Database"}, "values": {"sites": {"Y1": {"Vzz_1e21_V_per_m2": 4.54, "asymmetry": 0.38}, "Y2": {"Vzz_1e21_V_per_m2": -3.37, "asymmetry": 0.81}, "Re": {"Vzz_1e21_V_per_m2": -8.44, "asymmetry": 0.17, "Vzz_axis": "along a", "isotope": "187Re", "quadrupole_coupling_size_MHz": 396, "highest_NQR_line_MHz": 118}, "B1": {"Vzz_1e21_V_per_m2": 0.38, "asymmetry": 0.81, "isotope": "11B", "quadrupole_coupling_size_MHz": 0.373, "highest_NQR_line_MHz": 0.206}, "B2": {"Vzz_1e21_V_per_m2": 0.5, "asymmetry": 0.33, "isotope": "11B", "quadrupole_coupling_size_MHz": 0.493, "highest_NQR_line_MHz": 0.251}, "B3": {"Vzz_1e21_V_per_m2": -0.38, "asymmetry": 0.16, "isotope": "11B", "quadrupole_coupling_size_MHz": 0.377, "highest_NQR_line_MHz": 0.189}, "B4": {"Vzz_1e21_V_per_m2": -0.32, "asymmetry": 0.45, "isotope": "11B", "quadrupole_coupling_size_MHz": 0.312, "highest_NQR_line_MHz": 0.161}}}, "ground_state": {"method": "r²SCAN", "program": "dft", "energy_above_hull_meV_per_atom": 0, "magnetic_order": "none"}, "notes_on_the_results": {"notes": ["By Löwdin's projections, Re's d orbitals hold 5.78 electrons, and dxy + dx²−y² − (dxz + dyz)/2 − dz² is +0.08, with z along the axis of Vzz. These counts move charge from anions to cations, so they compare only between sites with like neighbours, and to about 0.03 electron. A positive imbalance makes Vzz more positive, but uneven p orbitals, which aren't counted, often outweigh it.", "At Y1, Y2, B1, B2, B3 and B4, a coarser mesh of k-points may change the gradient by up to a quarter, or by 0.04 × 10²¹ V/m² where it is small.", "Where the asymmetry is near 1, Vzz's sign and axis say little.", "The remaining notes are on the crystal's structure and ground state.", "Learned potentials relaxed some other structures of this formula and put them higher, and DFT didn't calculate them, so one may still be lower."]}, "run_times": {"this_property": ["r²SCAN single point with electric field gradients, 2 runs (22 atoms, 800 eV cutoff): 32 s (432 k-points) and 53 s (800 k-points) on 16 vCPUs (AMD EPYC).", "r²SCAN single point (22 atoms, 432 k-points): 16 s on 16 vCPUs (AMD EPYC).", "Together these used 27 vCPU-minutes."]}}